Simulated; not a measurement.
{"formula": "Cr3Ga", "space_group": "Pm-3n", "property": "magnetic order and moments", "units": {"net spin moment": "μB per formula unit", "spin moment of Cr": "μB"}, "notes": ["An atom's calculated moment is the spin within a sphere whose radius is about 0.4 of its shortest bond. That isn't what is measured: in an ionic crystal it leaves out part of the ion's spin, a tenth in one test. So no difference from a measured moment is worked out.", "The measured volume is a single paper's, mostly at room temperature, and other papers' can differ from it by 1 or 2%.", "A ground state's magnetic order is among collinear orders.", "A ground state's net spin moment is of the spins alone.", "A ground state's spin moment of Cr is of the spin within an atomic sphere.", "A hybrid's magnetic order is among a few collinear orders from r²SCAN's search.", "The starting structure is a measured one from the Crystallography Open Database, with 8 atoms in the primitive cell.", "Each ground state has the lowest of a few collinear magnetic orders, which needn't be the real crystal's.", "A method without structure_from relaxed the crystal itself. Its time sums all of its runs on this crystal, with any search of magnetic orders. A method with structure_from starts from that ground state, whose runs its time leaves out, and so does one with relaxed_again_from, which then relaxes the crystal by its own method. Runs on elements and free atoms, which many crystals share, are mostly left out too. Machines differ, so like runs' times can differ severalfold. K-points are counted before symmetry."], "calculated": {"the local density approximation": [{"method": "LDA", "program": "our DFT code", "values": {"magnetic order": "none", "net spin moment": 0.0, "spin moment of Cr": 0.0}, "volume_above_measured_percent": -10.0, "vCPU_hours": 0.39, "longest_run": "Our DFT code, LDA single point (16 atoms, 250 k-points, spin-polarised, light settings): 40 s on 4 vCPUs (Intel Xeon)"}], "GGAs": [{"method": "AM05", "program": "VASP 6.6.1", "values": {"magnetic order": "none", "net spin moment": 0.0, "spin moment of Cr": 0.0}, "volume_above_measured_percent": -7.6}, {"method": "BLYP", "program": "our DFT code", "values": {"magnetic order": "none", "net spin moment": 0.0, "spin moment of Cr": 0.0}, "volume_above_measured_percent": -0.2, "vCPU_hours": 0.87, "longest_run": "Our DFT code, BLYP single point (16 atoms, 250 k-points, spin-polarised, light settings): 67 s on 4 vCPUs (AMD EPYC)"}, {"method": "PBE", "program": "VASP 6.6.1", "values": {"magnetic order": "none", "net spin moment": 0.0, "spin moment of Cr": 0.0}, "volume_above_measured_percent": -3.7}, {"method": "PBE", "program": "our DFT code", "values": {"magnetic order": "none", "net spin moment": 0.0, "spin moment of Cr": 0.0}, "volume_above_measured_percent": -3.8, "vCPU_hours": 0.53, "longest_run": "Our DFT code, PBE single point (16 atoms, 250 k-points, spin-polarised, light settings): 39 s on 4 vCPUs (Intel Xeon)"}, {"method": "PBEsol", "program": "our DFT code", "values": {"magnetic order": "none", "net spin moment": 0.0, "spin moment of Cr": 0.0}, "volume_above_measured_percent": -7.4, "vCPU_hours": 0.46, "longest_run": "Our DFT code, PBEsol single point (16 atoms, 250 k-points, spin-polarised, light settings): 53 s on 4 vCPUs (AMD EPYC)"}, {"method": "PBEsol", "program": "VASP 6.6.1", "values": {"magnetic order": "none", "net spin moment": 0.0, "spin moment of Cr": 0.0}, "volume_above_measured_percent": -7.3}, {"method": "revPBE", "program": "our DFT code", "values": {"magnetic order": "none", "net spin moment": 0.0, "spin moment of Cr": 0.0}, "volume_above_measured_percent": -2.3, "vCPU_hours": 0.69, "longest_run": "Our DFT code, revPBE single point (16 atoms, 250 k-points, spin-polarised, light settings): 59 s on 4 vCPUs (Intel Xeon)"}, {"method": "RPBE", "program": "our DFT code", "values": {"magnetic order": "none", "net spin moment": 0.0, "spin moment of Cr": 0.0}, "volume_above_measured_percent": -1.6, "vCPU_hours": 0.89, "longest_run": "Our DFT code, RPBE single point (16 atoms, 250 k-points, spin-polarised, light settings): 89 s on 4 vCPUs (Intel Xeon)"}], "GGAs with dispersion forces": [{"method": "BEEF-vdW", "program": "VASP 6.6.1", "values": {"magnetic order": "none", "net spin moment": 0.0, "spin moment of Cr": 0.0}, "volume_above_measured_percent": -3.1}, {"method": "optB86b-vdW", "program": "VASP 6.6.1", "values": {"magnetic order": "none", "net spin moment": 0.0, "spin moment of Cr": 0.0}, "volume_above_measured_percent": -5.8}, {"method": "optB88-vdW", "program": "VASP 6.6.1", "values": {"magnetic order": "none", "net spin moment": 0.0, "spin moment of Cr": 0.0}, "volume_above_measured_percent": -4.5}, {"method": "PBE+D3", "program": "our DFT code", "values": {"magnetic order": "none", "net spin moment": 0.0, "spin moment of Cr": 0.0}, "volume_above_measured_percent": -6.6, "vCPU_hours": 0.52, "longest_run": "Our DFT code, PBE+D3 single point (16 atoms, 250 k-points, spin-polarised, light settings): 47 s on 4 vCPUs (Intel Xeon)"}, {"method": "rev-vdW-DF2", "program": "VASP 6.6.1", "values": {"magnetic order": "none", "net spin moment": 0.0, "spin moment of Cr": 0.0}, "volume_above_measured_percent": -5.6}, {"method": "revPBE+D3", "program": "our DFT code", "values": {"magnetic order": "none", "net spin moment": 0.0, "spin moment of Cr": 0.0}, "volume_above_measured_percent": -7.7, "vCPU_hours": 0.69, "longest_run": "Our DFT code, revPBE+D3 single point (16 atoms, 250 k-points, spin-polarised, light settings): 48 s on 4 vCPUs (Intel Xeon)"}, {"method": "rVV10", "program": "VASP 6.6.1", "values": {"magnetic order": "none", "net spin moment": 0.0, "spin moment of Cr": 0.0}, "volume_above_measured_percent": -2.5}, {"method": "vdW-DF-cx", "program": "VASP 6.6.1", "values": {"magnetic order": "none", "net spin moment": 0.0, "spin moment of Cr": 0.0}, "volume_above_measured_percent": -6.8}, {"method": "vdW-DF2", "program": "VASP 6.6.1", "values": {"magnetic order": "none", "net spin moment": 0.0, "spin moment of Cr": 0.0}, "volume_above_measured_percent": 1.7}, {"method": "vdW-DF3-opt2", "program": "VASP 6.6.1", "values": {"magnetic order": "none", "net spin moment": 0.0, "spin moment of Cr": 0.0}, "volume_above_measured_percent": -5.9}], "meta-GGAs": [{"method": "LAK", "program": "VASP 6.6.1", "qualified_as": {"net spin moment": "in its own antiferromagnetic order"}, "values": {"magnetic order": "antiferromagnetic", "net spin moment": 0.0, "spin moment of Cr": 3.12}, "volume_above_measured_percent": 19.8}, {"method": "MS2", "program": "VASP 6.6.1", "qualified_as": {"net spin moment": "in its own antiferromagnetic order"}, "notes": ["In our tests on magnetic metals, MS2's runs in VASP on one structure settled in states up to 0.17 eV per atom apart."], "values": {"magnetic order": "antiferromagnetic", "net spin moment": 0.0, "spin moment of Cr": 1.12}, "volume_above_measured_percent": -4.2}, {"method": "OFR2", "program": "VASP 6.6.1", "values": {"magnetic order": "none", "net spin moment": 0.0, "spin moment of Cr": 0.0}, "volume_above_measured_percent": -7.0}, {"method": "revTPSS", "program": "VASP 6.6.1", "values": {"magnetic order": "none", "net spin moment": 0.0, "spin moment of Cr": 0.0}, "volume_above_measured_percent": -6.9}, {"method": "r²SCAN", "program": "our DFT code", "qualified_as": {"net spin moment": "in its own antiferromagnetic order"}, "notes": ["In our tests r²SCAN made most magnetic metals' net moments too large, a few by over half. A weak moment can be several times too large, and even a large one may not be real."], "values": {"magnetic order": "antiferromagnetic", "net spin moment": 0.0, "spin moment of Cr": 2.96}, "volume_above_measured_percent": 13.9, "vCPU_hours": 1.6, "longest_run": "Our DFT code, r²SCAN single point (16 atoms, 250 k-points, spin-polarised, light settings): 35 s on 4 vCPUs (AMD EPYC)"}, {"method": "r²SCAN", "program": "VASP 6.6.1", "qualified_as": {"net spin moment": "in its own antiferromagnetic order"}, "notes": ["In our tests r²SCAN made most magnetic metals' net moments too large, a few by over half. A weak moment can be several times too large, and even a large one may not be real."], "values": {"magnetic order": "antiferromagnetic", "net spin moment": 0.0, "spin moment of Cr": 2.97}, "volume_above_measured_percent": 14.3}, {"method": "r²SCAN", "program": "ABINIT 10.8.3", "qualified_as": {"net spin moment": "in its own antiferromagnetic order"}, "notes": ["In our tests r²SCAN made most magnetic metals' net moments too large, a few by over half. A weak moment can be several times too large, and even a large one may not be real."], "values": {"magnetic order": "antiferromagnetic", "net spin moment": 0.0, "spin moment of Cr": 2.98}, "volume_above_measured_percent": 14.5}, {"method": "r²SCAN+D3", "program": "our DFT code", "qualified_as": {"net spin moment": "in its own antiferromagnetic order"}, "notes": ["In our tests, without D3, r²SCAN made most magnetic metals' net moments too large, a few by over half. A weak moment can be several times too large, and even a large one may not be real."], "values": {"magnetic order": "antiferromagnetic", "net spin moment": 0.0, "spin moment of Cr": 2.89}, "volume_above_measured_percent": 11.4, "vCPU_hours": 2.1, "longest_run": "Our DFT code, r²SCAN+D3 relaxation (16 atoms, 180 k-points, spin-polarised, 8 steps): 56 s on 16 vCPUs (Intel Xeon)"}, {"method": "r²SCAN+D4", "program": "our DFT code", "qualified_as": {"net spin moment": "in its own antiferromagnetic order"}, "notes": ["In our tests, without D4, r²SCAN made most magnetic metals' net moments too large, a few by over half. A weak moment can be several times too large, and even a large one may not be real."], "values": {"magnetic order": "antiferromagnetic", "net spin moment": 0.0, "spin moment of Cr": 2.91}, "volume_above_measured_percent": 12.2, "vCPU_hours": 2.0, "longest_run": "Our DFT code, r²SCAN+D4 single point (16 atoms, 250 k-points, spin-polarised, light settings): 49 s on 4 vCPUs (Intel Xeon)"}, {"method": "r²SCAN+rVV10", "program": "our DFT code", "qualified_as": {"net spin moment": "in its own antiferromagnetic order"}, "notes": ["In our tests, without rVV10, r²SCAN made most magnetic metals' net moments too large, a few by over half. A weak moment can be several times too large, and even a large one may not be real."], "values": {"magnetic order": "antiferromagnetic", "net spin moment": 0.0, "spin moment of Cr": 2.9}, "volume_above_measured_percent": 12.1, "vCPU_hours": 2.0, "longest_run": "Our DFT code, r²SCAN+rVV10 single point (8 atoms, 500 k-points, spin-polarised, light settings): 29 s on 4 vCPUs (Intel Xeon)"}, {"method": "r²SCAN-L", "program": "VASP 6.6.1", "caution": "Some of these results are doubtful; see the notes after them.", "values": {"magnetic order": "none", "net spin moment": 0.0, "spin moment of Cr": 0.0}, "volume_above_measured_percent": -5.0, "notes_on_the_results": {"notes": ["Magnetism: no moments. But a rougher run with a net moment of 1 μB held in the primitive cell lay 16.4 meV per atom lower, so a state with moments probably lies lower."]}}, {"method": "SCAN", "program": "VASP 6.6.1", "qualified_as": {"net spin moment": "in its own antiferromagnetic order"}, "values": {"magnetic order": "antiferromagnetic", "net spin moment": 0.0, "spin moment of Cr": 2.88}, "volume_above_measured_percent": 11.6}], "hybrid functionals": [{"method": "B3LYP", "program": "our DFT code", "qualified_as": {"magnetic order": "its energy against the other sort of order wasn't established", "net spin moment": "in its own antiferromagnetic order"}, "values": {"magnetic order": "antiferromagnetic", "net spin moment": 0.0, "spin moment of Cr": 3.4}, "volume_above_measured_percent": 25.4, "vCPU_hours": 5.0, "longest_run": "Our DFT code, B3LYP relaxation (8 atoms, 128 k-points, spin-polarised, 6 steps): 8.4 min on 16 vCPUs (AMD EPYC)"}, {"method": "HSE06", "program": "our DFT code", "qualified_as": {"magnetic order": "its energy against the other sort of order wasn't established", "net spin moment": "in its own antiferromagnetic order"}, "values": {"magnetic order": "antiferromagnetic", "net spin moment": 0.0, "spin moment of Cr": 3.47}, "volume_above_measured_percent": 23.4, "vCPU_hours": 3.6, "longest_run": "Our DFT code, HSE06 relaxation (8 atoms, 128 k-points, spin-polarised, 6 steps): 4.5 min on 16 vCPUs (AMD EPYC)"}, {"method": "HSE06+D3", "program": "our DFT code", "qualified_as": {"magnetic order": "its energy against the other sort of order wasn't established", "net spin moment": "in its own antiferromagnetic order"}, "values": {"magnetic order": "antiferromagnetic", "net spin moment": 0.0, "spin moment of Cr": 3.35}, "volume_above_measured_percent": 16.2, "vCPU_hours": 5.8, "longest_run": "Our DFT code, HSE06+D3 relaxation (8 atoms, 128 k-points, spin-polarised, 4 steps): 10 min on 16 vCPUs (Intel Xeon)"}, {"method": "HSEsol", "program": "our DFT code", "qualified_as": {"magnetic order": "its energy against the other sort of order wasn't established", "net spin moment": "in its own antiferromagnetic order"}, "values": {"magnetic order": "antiferromagnetic", "net spin moment": 0.0, "spin moment of Cr": 3.35}, "volume_above_measured_percent": 17.9, "vCPU_hours": 4.0, "longest_run": "Our DFT code, HSEsol relaxation (8 atoms, 128 k-points, spin-polarised, 4 steps): 5.6 min on 16 vCPUs (AMD EPYC)"}, {"method": "PBE0", "program": "our DFT code", "qualified_as": {"magnetic order": "its energy against the other sort of order wasn't established", "net spin moment": "in its own antiferromagnetic order"}, "values": {"magnetic order": "antiferromagnetic", "net spin moment": 0.0, "spin moment of Cr": 3.46}, "volume_above_measured_percent": 22.9, "vCPU_hours": 8.7, "longest_run": "Our DFT code, PBE0 relaxation (8 atoms, 128 k-points, spin-polarised, 8 steps): 21 min on 16 vCPUs (Intel Xeon)"}, {"method": "r²SCAN0", "program": "our DFT code", "qualified_as": {"magnetic order": "its energy against the other sort of order wasn't established", "net spin moment": "in its own antiferromagnetic order"}, "values": {"magnetic order": "antiferromagnetic", "net spin moment": 0.0, "spin moment of Cr": 3.59}, "volume_above_measured_percent": 24.6, "vCPU_hours": 5.6, "longest_run": "Our DFT code, r²SCAN0 relaxation (8 atoms, 128 k-points, spin-polarised, 5 steps): 9.5 min on 16 vCPUs (Intel Xeon)"}, {"method": "r²SCANh", "program": "our DFT code", "qualified_as": {"magnetic order": "its energy against the other sort of order wasn't established", "net spin moment": "in its own antiferromagnetic order"}, "values": {"magnetic order": "antiferromagnetic", "net spin moment": 0.0, "spin moment of Cr": 3.33}, "volume_above_measured_percent": 19.6, "vCPU_hours": 4.6, "longest_run": "Our DFT code, r²SCANh relaxation (8 atoms, 128 k-points, spin-polarised, 6 steps): 7.4 min on 16 vCPUs (Intel Xeon)"}]}, "without_a_value": [{"methods": ["PBE+U in our DFT code"], "why": "Our set-up doesn't run it: PBE+U's Hubbard U and elements' energies were fitted to oxides, and don't hold in an alloy."}]}